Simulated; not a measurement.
{"formula": "C3H9N9O", "space_group": "P2_1", "property": "electric field gradients and quadrupole couplings", "method": {"name": "r²SCAN+rVV10", "program": "dft", "known_error": "In our tests on 74 crystals, 83 quadrupole couplings of various elements lay typically 10% from the measured ones, and within 25% four times in five, though small ones can be far off."}, "notes": ["The gradients are for atoms at rest. Vzz is the tensor's principal value of largest size. A coupling is the size of eQVzz/h, for the isotope's tabulated quadrupole moment Q (Stone, IAEA, INDC(NDS)-0833, 2021). A site's number counts its element's sites in the structure's order.", "Our tests had no ²H, and no ¹⁴N in a molecule. Where water or a CH₃, NH₃ or NH₄ group turns, a measured coupling is an average, and can be far smaller.", "The remaining notes are on the crystal's structure and ground state.", "In a crystal of molecules, the gap in r²SCAN+rVV10 was typically 35 to 45% narrower than by G₀W₀ in our tests."], "caution": "Some of these results are doubtful; see the notes after them.", "values": {"sites": {"C1": {"Vzz_1e21_V_per_m2": 2.59, "asymmetry": 0.41}, "C2": {"Vzz_1e21_V_per_m2": 2.58, "asymmetry": 0.65}, "C3": {"Vzz_1e21_V_per_m2": 1.53, "asymmetry": 0.14}, "H1": {"Vzz_1e21_V_per_m2": 3.37, "asymmetry": 0.15, "isotope": "2H", "quadrupole_coupling_size_MHz": 0.233, "highest_NQR_line_MHz": 0.184}, "H2": {"Vzz_1e21_V_per_m2": 2.7, "asymmetry": 0.2, "isotope": "2H", "quadrupole_coupling_size_MHz": 0.187, "highest_NQR_line_MHz": 0.149}, "H3": {"Vzz_1e21_V_per_m2": 2.23, "asymmetry": 0.32, "isotope": "2H", "quadrupole_coupling_size_MHz": 0.154, "highest_NQR_line_MHz": 0.128}, "H4": {"Vzz_1e21_V_per_m2": 3.05, "asymmetry": 0.16, "isotope": "2H", "quadrupole_coupling_size_MHz": 0.211, "highest_NQR_line_MHz": 0.167}, "H5": {"Vzz_1e21_V_per_m2": 3.55, "asymmetry": 0.17, "isotope": "2H", "quadrupole_coupling_size_MHz": 0.246, "highest_NQR_line_MHz": 0.195}, "H6": {"Vzz_1e21_V_per_m2": 2.55, "asymmetry": 0.24, "isotope": "2H", "quadrupole_coupling_size_MHz": 0.176, "highest_NQR_line_MHz": 0.143}, "H7": {"Vzz_1e21_V_per_m2": 3.47, "asymmetry": 0.18, "isotope": "2H", "quadrupole_coupling_size_MHz": 0.24, "highest_NQR_line_MHz": 0.19}, "H8": {"Vzz_1e21_V_per_m2": 3.29, "asymmetry": 0.2, "isotope": "2H", "quadrupole_coupling_size_MHz": 0.227, "highest_NQR_line_MHz": 0.182}, "H9": {"Vzz_1e21_V_per_m2": 3.52, "asymmetry": 0.14, "isotope": "2H", "quadrupole_coupling_size_MHz": 0.243, "highest_NQR_line_MHz": 0.191}, "O": {"Vzz_1e21_V_per_m2": -13.0, "asymmetry": 0.67, "isotope": "17O", "quadrupole_coupling_size_MHz": 8.06, "highest_NQR_line_MHz": 2.25}, "N1": {"Vzz_1e21_V_per_m2": -7.56, "asymmetry": 0.59, "Vzz_axis": "at 85° to the line to its nearest atom, an H", "isotope": "14N", "quadrupole_coupling_size_MHz": 3.74, "highest_NQR_line_MHz": 3.35}, "N2": {"Vzz_1e21_V_per_m2": -7.83, "asymmetry": 0.4, "Vzz_axis": "at 89° to the line to its nearest atom, an H", "isotope": "14N", "quadrupole_coupling_size_MHz": 3.87, "highest_NQR_line_MHz": 3.28}, "N3": {"Vzz_1e21_V_per_m2": 6.88, "asymmetry": 0.99, "isotope": "14N", "quadrupole_coupling_size_MHz": 3.4, "highest_NQR_line_MHz": 3.39}, "N4": {"Vzz_1e21_V_per_m2": -7.73, "asymmetry": 0.71, "Vzz_axis": "at 54° to its shortest bond (to N)", "isotope": "14N", "quadrupole_coupling_size_MHz": 3.82, "highest_NQR_line_MHz": 3.54}, "N5": {"Vzz_1e21_V_per_m2": -6.56, "asymmetry": 0.58, "Vzz_axis": "at 87° to the line to its nearest atom, an H", "isotope": "14N", "quadrupole_coupling_size_MHz": 3.24, "highest_NQR_line_MHz": 2.9}, "N6": {"Vzz_1e21_V_per_m2": -7.96, "asymmetry": 0.48, "Vzz_axis": "at 79° to the line to its nearest atom, an H", "isotope": "14N", "quadrupole_coupling_size_MHz": 3.93, "highest_NQR_line_MHz": 3.42}, "N7": {"Vzz_1e21_V_per_m2": -7.9, "asymmetry": 0.73, "Vzz_axis": "at 52° to its shortest bond (to N)", "isotope": "14N", "quadrupole_coupling_size_MHz": 3.9, "highest_NQR_line_MHz": 3.64}, "N8": {"Vzz_1e21_V_per_m2": -7.67, "asymmetry": 0.3, "Vzz_axis": "at 85° to the line to its nearest atom, an H", "isotope": "14N", "quadrupole_coupling_size_MHz": 3.79, "highest_NQR_line_MHz": 3.13}, "N9": {"Vzz_1e21_V_per_m2": 6.81, "asymmetry": 0.85, "Vzz_axis": "at 50° to its shortest bond (to C)", "isotope": "14N", "quadrupole_coupling_size_MHz": 3.37, "highest_NQR_line_MHz": 3.24}}}, "structure": {"cell": {"a": 7.231, "b": 4.614, "c": 11.276, "beta": 101.1}, "sites": [["C", "2a", 0.0929, 0, 0.2024], ["C", "2a", 0.2326, 0.4948, 0.9091], ["C", "2a", 0.2724, 0.6168, 0.5705], ["H", "2a", 0.0336, 0.3322, 0.0858], ["H", "2a", 0.1166, 0.3334, 0.4543], ["H", "2a", 0.1127, 0.2068, 0.7748], ["H", "2a", 0.1925, 0.6971, 0.3342], ["H", "2a", 0.265, 0.3294, 0.1722], ["H", "2a", 0.3492, -0.0273, 0.3125], ["H", "2a", 0.3595, 0.3127, 0.4636], ["H", "2a", 0.412, 0.2093, 0.8449], ["H", "2a", 0.485, 0.933, 0.0382], ["O", "2a", 0.2151, 0.6983, 0.9774], ["N", "2a", 0.0812, 0.3793, 0.8275], ["N", "2a", 0.1345, 0.2427, 0.1501], ["N", "2a", 0.1329, 0.7655, 0.6047], ["N", "2a", 0.2189, 0.9334, 0.6958], ["N", "2a", 0.221, 0.8707, 0.2842], ["N", "2a", 0.2465, 0.4328, 0.4743], ["N", "2a", 0.4003, 0.8906, 0.7159], ["N", "2a", 0.3958, 0.3555, 0.9095], ["N", "2a", 0.4399, 0.6892, 0.6378]], "relaxed_in": "r²SCAN+rVV10", "starting_structure": "a calculated one from the Materials Cloud three-dimensional crystals database, as copied in the data set Massive Atomic Diversity"}, "ground_state": {"method": "r²SCAN+rVV10", "program": "dft", "energy_above_hull_meV_per_atom": 94, "magnetic_order": "none"}, "notes_on_the_results": {"notes": ["By Löwdin's projections, N2's p orbital along the axis of Vzz holds 1.66 electrons, and the two across it 1.29 each on average; N6's p orbital along the axis of Vzz holds 1.70 electrons, and the two across it 1.28 each on average; N7's p orbital along the axis of Vzz holds 1.48 electrons, and the two across it 1.10 each on average. These counts move charge from anions to cations, so they compare only between sites with like neighbours, and to about 0.03 electron. In our tests such counts followed large changes of a gradient, but not always those of about 10%.", "Where the asymmetry is near 1, Vzz's sign and axis say little."]}, "run_times": {"this_property": ["r²SCAN+rVV10 single point with electric field gradients (44 atoms, 100 k-points): 15 s on 16 vCPUs (AMD EPYC).", "r²SCAN+rVV10 single point (44 atoms, 100 k-points): 30 s on 16 vCPUs (AMD EPYC).", "Together these used 12 vCPU-minutes."]}}